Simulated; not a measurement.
{"formula": "Na2BiSbS4", "space_group": "P2/m", "property": "electric field gradients and quadrupole couplings", "method": {"name": "r²SCAN", "program": "dft", "known_error": "In our tests on 74 crystals, 83 quadrupole couplings of various elements lay typically 10% from the measured ones, and within 25% four times in five, though small ones can be far off."}, "notes": ["The gradients are for atoms at rest. Vzz is the tensor's principal value of largest size. A coupling is the size of eQVzz/h, for the isotope's tabulated quadrupole moment Q (Stone, IAEA, INDC(NDS)-0833, 2021, and for Bi arXiv:2503.19488). A site's number counts its element's sites in the structure's order. The gradients are calculated with harder PAW data than usual, which can change the gradients at elements other than Bi by about a tenth.", "Spin–orbit coupling is left out, which can move the gradients at and beside Bi and Sb. In our tests it moved some heavy elements' by next to nothing, and Bi's in Bi₂Se₃ by over half.", "The remaining notes are on the crystal's structure and ground state.", "Without spin–orbit coupling, the gap in r²SCAN of a compound of Pb, Bi or Po can be far wider than the real one, as it is in PbTe and Bi₂Te₃.", "With spin–orbit coupling a gap in r²SCAN is usually too narrow, so it needn't be nearer the real one than the gap without."], "structure": {"cell": {"a": 6.934, "b": 4.004, "c": 7.12, "beta": 108.96}, "sites": [["Na", "1a", 0, 0, 0], ["Na", "1e", 0.5, 0.5, 0], ["Bi", "1f", 0, 0.5, 0.5], ["Sb", "1g", 0.5, 0, 0.5], ["S", "2m", 0.2512, 0, 0.7377], ["S", "2n", 0.2602, 0.5, 0.2653]], "relaxed_in": "r²SCAN", "starting_structure": "a calculated one from the Alexandria database"}, "values": {"sites": {"Na1": {"Vzz_1e21_V_per_m2": -0.141, "asymmetry": 0.37, "isotope": "23Na", "quadrupole_coupling_size_MHz": 0.356, "highest_NQR_line_MHz": 0.182}, "Na2": {"Vzz_1e21_V_per_m2": -0.183, "asymmetry": 0.37, "isotope": "23Na", "quadrupole_coupling_size_MHz": 0.459, "highest_NQR_line_MHz": 0.235}, "Bi": {"Vzz_1e21_V_per_m2": 3.65, "asymmetry": 0.1, "Vzz_axis": "at 55° to its shortest bond (to S)", "isotope": "209Bi", "quadrupole_coupling_size_MHz": 37.2, "highest_NQR_line_MHz": 6.19}, "Sb": {"Vzz_1e21_V_per_m2": 1.49, "asymmetry": 0.21, "isotope": "121Sb", "quadrupole_coupling_size_MHz": 19.6, "highest_NQR_line_MHz": 5.84}, "S1": {"Vzz_1e21_V_per_m2": 1.15, "asymmetry": 0.23, "isotope": "33S", "quadrupole_coupling_size_MHz": 1.92, "highest_NQR_line_MHz": 0.97}, "S2": {"Vzz_1e21_V_per_m2": -1.15, "asymmetry": 0.52, "isotope": "33S", "quadrupole_coupling_size_MHz": 1.92, "highest_NQR_line_MHz": 1.0}}}, "ground_state": {"method": "r²SCAN", "program": "dft", "energy_above_hull_meV_per_atom": 34, "magnetic_order": "none"}, "notes_on_the_results": {"notes": ["By Löwdin's projections, Bi's p orbital along the axis of Vzz holds 0.71 electrons, and the two across it 0.71 each on average. These counts move charge from anions to cations, so they compare only between sites with like neighbours, and to about 0.03 electron. In our tests an imbalance of under 0.2 electron followed the gradient poorly."]}, "run_times": {"this_property": ["r²SCAN single point with electric field gradients (8 atoms, 224 k-points, 800 eV cutoff): 46 s on 4 vCPUs (Intel Xeon).", "r²SCAN single point (8 atoms, 224 k-points): 21 s on 4 vCPUs (Intel Xeon).", "Together these used 4.5 vCPU-minutes."]}}